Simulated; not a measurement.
{"material": "amorphous Sb₃₅Ge₁₃Se₂₇Te₂₅", "nominal_atomic_percent": {"Ge": 13.0, "Sb": 35.0, "Se": 27.0, "Te": 25.0}, "how_its_cells_were_made": "A learned potential (a NEP) cooled 6 melts of about 100 atoms (starting temperature 1200 K) at 0.7 to 2.1 K/ps, under 0.3 GPa, and another, PET-MAD, annealed them. VASP, in r²SCAN+rVV10 without spin, then relaxed each glass's atoms and volume at 0 K. The melts were cooled under a load, which was chosen to bring six trial glasses near their measured densities. So fast a quench leaves more disorder than a real glass has, and the composition may really crystallise or unmix.", "cell": "Number 2 of 6. One cell's values scatter about the glass's.", "atoms_in_the_cell": {"Ge": 13, "Sb": 36, "Se": 28, "Te": 26}, "structure": {"method": "A learned potential's quench, last relaxed in r²SCAN+rVV10 by our DFT code.", "cubic_cell_side_angstrom": 14.955, "positions_angstrom": {"Ge": [[9.51, 14.65, 2.23], [14.85, 10.98, 6.01], [14.42, 4.48, 4.0], [2.11, 12.55, 2.26], [10.11, 11.31, 5.93], [9.76, 4.42, 4.59], [1.05, 1.58, 10.96], [3.85, 10.7, 14.15], [4.28, 4.26, 0.84], [3.01, 5.91, 7.89], [7.24, 8.65, 14.06], [1.65, 1.87, 2.26], [9.98, 12.35, 14.29]], "Sb": [[9.3, 1.72, 13.02], [6.61, 9.26, 6.99], [14.61, 11.55, 14.17], [5.54, 13.54, 2.96], [8.25, 4.71, 8.41], [5.21, 9.69, 10.81], [6.15, 5.29, 12.21], [11.5, 13.58, 5.36], [11.15, 12.58, 1.78], [8.86, 8.12, 3.52], [9.7, 12.89, 10.41], [7.2, 13.26, 7.75], [12.37, 2.6, 7.49], [12.32, 14.64, 7.93], [3.98, 2.58, 9.61], [14.34, 6.67, 5.77], [8.32, 4.96, 0.76], [10.73, 7.42, 7.38], [10.59, 2.13, 2.37], [1.44, 13.78, 13.51], [1.31, 11.88, 9.41], [1.7, 10.37, 0.8], [5.14, 1.13, 4.51], [7.25, 12.64, 13.72], [0.77, 3.26, 0.01], [4.28, 8.23, 13.15], [13.08, 3.26, 12.82], [12.79, 10.59, 7.71], [14.58, 7.21, 14.36], [10.97, 8.33, 14.59], [4.92, 5.65, 3.04], [8.79, 14.54, 4.83], [4.94, 9.43, 3.46], [1.79, 2.75, 6.21], [14.43, 9.27, 12.31], [0.02, 13.83, 3.42]], "Se": [[10.86, 3.0, 11.39], [3.69, 13.93, 1.16], [1.83, 3.98, 3.68], [1.84, 1.14, 8.76], [14.82, 14.57, 11.62], [14.16, 11.35, 3.73], [9.93, 14.95, 8.88], [7.19, 13.62, 10.38], [10.55, 3.1, 14.91], [12.8, 5.92, 12.9], [10.28, 5.8, 9.47], [8.99, 9.6, 0.72], [11.99, 5.54, 6.04], [5.94, 11.05, 0.43], [2.47, 5.17, 14.56], [3.03, 4.91, 10.17], [0.5, 5.24, 7.6], [6.02, 3.58, 14.21], [1.52, 9.29, 5.88], [4.63, 8.11, 5.63], [3.04, 1.82, 12.16], [14.54, 3.42, 10.68], [13.17, 8.11, 8.3], [3.96, 2.01, 1.48], [13.71, 11.64, 9.88], [2.7, 0.52, 4.98], [6.72, 6.97, 1.7], [4.11, 3.81, 6.82]], "Te": [[11.31, 9.3, 4.71], [3.52, 11.82, 4.38], [6.05, 7.5, 9.17], [1.04, 13.13, 6.93], [1.9, 9.18, 8.53], [11.02, 14.43, 12.92], [7.39, 14.93, 0.73], [7.18, 3.16, 10.67], [3.04, 7.68, 2.28], [13.66, 4.5, 1.5], [9.32, 10.58, 8.38], [5.86, 0.73, 7.29], [3.72, 12.55, 12.28], [11.29, 10.62, 12.78], [1.9, 8.1, 11.48], [9.56, 2.59, 6.81], [7.81, 10.13, 11.85], [10.54, 6.26, 2.21], [13.22, 14.48, 1.24], [4.99, 11.47, 7.72], [8.67, 6.42, 13.03], [8.05, 6.29, 5.64], [7.9, 2.95, 3.06], [13.17, 8.81, 1.33], [13.53, 2.1, 4.97], [8.04, 11.79, 4.34]]}}, "density": {"method": "The volume that VASP's r²SCAN+rVV10 gave after the learned potential's quench.", "known_error": "It was about 4% under the measured density in 32 chalcogenide glasses and films.", "g_per_cm3": 5.39}, "thermal_conductivity": {"method": "Calculated by the harmonic theory of Allen and Feldman, in r²SCAN+rVV10 without spin, by our plane-wave PAW DFT code. That relaxed the cell's atoms again at its volume, to 0.003 eV/Å, and found its force constants by perturbation theory, at 300 eV and Γ. They were interpolated to 4×4×4 wavevectors, with the long-ranged forces of the Born charges. A mode's diffusivity sums its couplings to the others by the heat flux, and we gave that sum's delta function a Gaussian's standard deviation of 0.3 meV, which is four spacings of the lower half of the modes. The modes have Bose–Einstein statistics, and the structure is frozen at every temperature. Anharmonicity, the long free paths of sound waves, any electrons' heat and a film's interfaces are left out.", "known_error": "It usually reads low, and it failed its check on changes. For about 35 chalcogenide glasses and films at room temperature, it gave a median of about 0.75 of the measured value, and 0.6 to 1.15 for eight in ten. Most bulk selenides read about 0.7, as did Ge₂Sb₂Te₅, the best-measured film, while one laboratory's films and two Te-rich glasses mostly read high. It followed the changes among bulk Ge–Ga–Se glasses, but among like tellurides it did worse than assuming none. Other temperatures are unchecked, and many such glasses soften or crystallise below 600 K.", "at_300_k_w_per_m_k": 0.146, "along_x_y_and_z_at_300_k_w_per_m_k": [0.144, 0.145, 0.149], "by_temperature_w_per_m_k": {"100 K": 0.135, "150 K": 0.142, "200 K": 0.144, "250 K": 0.146, "300 K": 0.146, "400 K": 0.147, "500 K": 0.147, "600 K": 0.147}}, "dielectric_response": {"method": "Perturbation theory in r²SCAN+rVV10 by our DFT code, on one shifted k-point, with the ions' part from the harmonic modes at Γ. One soft mode can dominate that part in a cell.", "known_error": "These weren't checked against measurements, and defect levels in a quenched cell's gap can inflate them. In 99 chalcogenide cells the electronic constant was a median 6% above that of a method in VASP, and the static one 9%. In this cell, the program warned that the k-points may be too few for this response.", "electronic_dielectric_constant": 14.5, "static_dielectric_constant": 27.0, "mean_born_charges_e": {"Ge": 2.09, "Sb": 2.37, "Se": -2.24, "Te": -1.91}}, "notes_on_the_results": {"remarks": ["1 of the 6 melts showed Bragg peaks at first, and ended amorphous only when cooled again, faster."]}, "run_times": ["r²SCAN+rVV10 relaxation, perturbation theory with a field and Allen–Feldman sums in our DFT code (103 atoms): 3,239 s on 16 vCPUs (AMD EPYC)."]}